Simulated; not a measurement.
{"formula": "TbTl", "space_group": "Pm-3m", "property": "optical response and colour of a metal", "method": {"name": "r²SCAN", "program": "our DFT code", "known_error": "In our tests on 21 metals, its reflectance near 633 nm missed the measured one by 4 percentage points in the median, but by 19 to 28 in copper, TiN and AuAl₂, and in an earlier test by 38 in VN."}, "notes": ["The spectrum is that of independent particles, without local fields or spin–orbit coupling. The free electrons' damping isn't calculated, but taken as 0.1 eV. The transitions between bands are smeared by 0.1 eV, and their lifetimes, which would smooth peaks and dips, are left out.", "A reflectance is a flat surface's at normal incidence, and the colour is that of its mirror reflection in daylight. They and ε are means over polarisations. The film is free-standing and has that mean ε, and the sunlight is AM1.5G. The sphere is far smaller than the wavelength, and a value for a range is a mean over photon energy.", "The 4f electrons of Tb are held in the core, so every transition from or to them is missing.", "The lowest plasmon is taken as the first energy at which ε₁ rises through zero with an ε₂ under 2, or under 5 if that zero is sharp. The strongest peak of energy loss can lie far higher.", "The remaining notes are on the crystal's structure and ground state.", "A real form can lie above another if it is made at high pressure or temperature. DFT can also misrank two forms, as r²SCAN puts rutile above anatase, and hcp Co above bcc.", "Tb is calculated as trivalent, with its 4f electrons held in the core, so their moment and levels are left out. Its PAW file is pslibrary's, regenerated with an added f projector that was set by agreement with VASP.", "The ground state's values with spin–orbit coupling are our DFT code's without it, plus the changes that VASP finds in r²SCAN, since our DFT code can't add it with our PAW files that hold 4f electrons in the core."], "values": {"unscreened_plasma_energy_of_free_electrons_eV": 4.2, "lowest_plasmon_eV": 4.6, "interband_onset_eV": null, "width_of_clear_window_above_plasmon_eV": 0.0, "reflectance_percent": {"450 nm": 62, "550 nm": 64, "633 nm": 62, "650 nm": 63}, "permittivity_at_633_nm": {"ε1": -6.1, "ε2": 26}, "interband_ε2": {"0.5 eV": 19, "0.75 eV": 34, "1 eV": 48, "1.25 eV": 40, "1.5 eV": 32, "2 eV": 25, "3 eV": 10, "5 eV": 8.9}, "plasmonic_quality_−ε1/ε2_at_633_nm": 0.23, "colour_CIELAB": {"L*": 84, "a*": -1, "b*": 1, "C*": 2}, "sunlight_absorbed_by_an_opaque_piece_percent": 37, "daylight_through_a_10_nm_film_percent": 19, "absorption_of_a_small_sphere_in_water_um2_per_um3": {"400 to 700 nm": 15, "700 to 1350 nm": 3.9}, "mean_interband_ε2_from_800_to_2500_nm": 37}, "structure": {"cell": {"a": 3.78}, "sites": [["Tb", "1a", 0, 0, 0], ["Tl", "1b", 0.5, 0.5, 0.5]], "relaxed_in": "r²SCAN", "starting_structure": "a measured one from the Crystallography Open Database"}, "ground_state": {"method": "r²SCAN", "program": "our DFT code", "energy_above_hull_meV_per_atom": 13, "magnetic_order_without_4f_moments": "none"}, "notes_on_the_results": {"notes": ["The mean ε₁ first rises through zero at 0.56 eV, but with an ε₂ of 34 that is too damped to count as a plasmon. The lowest zero that is sharp, or has little loss, is the plasmon at 4.60 eV.", "Up to 8 eV, the mean ε₂ of the transitions between bands has local peaks of 49 at 1.0 eV and 9.2 at 5.1 eV. It is already over 1 at 0.3 eV, the lowest energy that is looked at, so no onset is given. It is over 1 at the plasmon, so no clear window, in which it would stay under 1, opens there.", "Between 0.5 and 5 eV, a small sphere of it in water absorbs with its most prominent peak at 4.44 eV, where its cross-section for each volume is 101 μm² per μm³ and ε is −2.2 + 4.3i. The sphere's plasmon needs ε₁ near −3.5 and a small ε₂.", "The remaining notes are on the crystal's structure and ground state.", "The crystal lies 13 meV per atom above another structure of this formula, one built by analogy with a form of TbGa, in space group Cmcm."]}, "run_times": {"this_property": ["Our DFT code, r²SCAN single point with independent-particle optics (2 atoms, 1,024 k-points, 21 empty bands): 19 s on 4 vCPUs (AMD EPYC)."]}}